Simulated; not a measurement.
{"formula": "YSc2Te4", "space_group": "C2/m", "property": "surface energy and work function", "of": {"face": "(0 0 1)", "terminations": ["Sc, with Te at 1.24 Å beneath it as cut", "Te, with Y at 0.19 Å beneath it as cut"]}, "method": {"name": "r²SCAN+rVV10 on a slab", "program": "dft", "known_error": "In our r²SCAN tests, work functions were 0.2 eV too low on average and up to 0.7 (37 faces of 16 crystals), and five elements' mean surface energies within 21% of measurement; compounds' are untested."}, "notes": ["The surface stress is rough: in our test on one face of a metal, it went from 0.8 to 1.9 N/m with the mesh and the thickness.", "The cut breaks 9.1 Sc–Te (2.97 to 2.99 Å), 3.0 Y–Sc (3.58 Å) and 3.0 Y–Te (3.04 Å) bonds per nm², for the two new faces together.", "The slab's two sides differ, so its energy and stress are their means, and any pair of numbers is in the order of the terminations.", "The slab is bare and stoichiometric. A learned potential (PET-OMat) chose its cut and starting positions, from which r²SCAN+rVV10 relaxed it, with its middle held. A reconstruction may have been missed, and no other thickness was tried.", "The values leave out spin–orbit coupling."], "values": {"mean_surface_energy_J_per_m2": 0.93, "work_function_eV": [2.78, 4.15], "mean_tensile_surface_stress_averaged_over_directions_N_per_m": 0.3, "outer_atoms_move_out_from_slab_middle_A": [{"Sc": -0.45}, {"Te": 0.02}]}, "structure": {"cell": {"a": 15.739, "b": 4.182, "c": 7.232, "beta": 116.53}, "sites": [["Y", "2a", 0, 0, 0], ["Sc", "4i", 0.2538, 0, 0.2726], ["Te", "4i", 0.1247, 0, 0.464], ["Te", "4i", 0.3639, 0, 0.0289]], "relaxed_in": "r²SCAN+rVV10", "starting_structure": "a calculated one from the Alexandria database", "slab": {"atoms": 14, "thickness_A": 12.9, "surface_cell": {"a": 4.18, "b": 8.14, "gamma": 75.1}}}, "ground_state": {"method": "r²SCAN+rVV10", "program": "dft", "energy_above_hull_meV_per_atom": 27, "magnetic_order": "none"}, "notes_on_the_results": {"notes": ["Another cut of this face gives 0.96 J/m², as the mean of its two sides."]}, "run_times": {"this_property": ["The learned potential PET-OMat, first guess at the structure, which DFT may not use (7 atoms): 7 s on 4 vCPUs (Intel Xeon).", "The learned potential PET-OMat, screening and relaxations of candidate slabs, 3 runs (at most 112 atoms): from 35 s (1 face) to 1.8 min (15 faces) on 16 vCPUs (Intel Xeon), summing to 3.1 min.", "r²SCAN+rVV10 relaxation in a fixed cell, 4 runs (cell with vacuum): from 25 s (14 atoms, 45 k-points, 4 steps) to 2.2 min (28 atoms, 25 k-points, 5 steps) on 16 vCPUs, summing to 4.6 min.", "r²SCAN+rVV10 single point (14 atoms, 91 k-points, cell with vacuum): 2.1 min on 4 vCPUs (Intel Xeon Platinum 8488C).", "r²SCAN+rVV10 single point, 7 runs: from 26 s (7 atoms, 1,001 k-points) to 2.5 min (28 atoms, 49 k-points, cell with vacuum) on 16 vCPUs, summing to 9.0 min.", "Together these used 4.6 vCPU-hours.", "These runs were for 4 cuts of its faces together."]}}